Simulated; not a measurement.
{"formula": "ScRh3B", "space_group": "Pm-3m", "property": "relaxed structure and formation energy", "method": {"name": "r²SCAN", "program": "dft", "known_error": "On alloys and other crystals with few anions or none in our tests, it missed measured formation enthalpies by 0.05 eV per atom and volumes by 1.5% on average."}, "notes": ["A learned potential took the relaxation's first steps, and DFT finished it. No distortion of lower symmetry was looked for, except any that an order of spins or orbitals brings, so the crystal may be unstable against one.", "The hull is built from a list of measured and predicted phases of these elements, in the same method. Most of those were relaxed by a learned potential and then loosely by DFT, which in a few left the potential's cell as it was.", "In our tests the cohesive energies of 22 transition metals missed by 0.4 eV per atom on average, and a compound carries its elements' errors in proportion.", "The states at the Fermi level are averaged over about 0.1 eV.", "The formation energy is relative to hcp Sc (ferromagnetic in r²SCAN, unlike the real metal; the moments lower it by about 40 meV per atom), fcc Rh and α-rhombohedral B.", "Our list of phases has no other structure of this formula, so none was compared."], "values": {"formation_energy_eV_per_atom": -0.801, "energy_above_hull_meV_per_atom": 0, "cohesive_energy_eV_per_atom": 6.11, "band_gap_eV": 0.0, "states_at_fermi_level_per_eV_per_atom": 0.68, "unenhanced_sommerfeld_coefficient_mJ_per_K2_per_mol_of_atoms": 1.6, "density_g_per_cm3": 8.84, "volume_Å3_per_atom": 13.7, "magnetic_order": "none", "dimensions_of_bonding": 3, "is_polar": false, "nearest_neighbours_Å": {"Rh–B": 2.05, "Sc–Rh": 2.89}, "neighbours": {"Sc": "12 Rh at 2.89 Å [cuboctahedron]", "Rh": "2 B at 2.05 Å (180° apart), 4 Sc at 2.89 Å and 8 Rh at 2.89 Å", "B": "6 Rh at 2.05 Å [BRh₆ octahedron]"}, "lowest_mixture_of_other_formulas": [{"formula": "Sc2Rh6B", "space_group": "Fm-3m", "share_of_atoms": 0.6, "formation_energy_eV_per_atom": -0.808, "structure_is_from": "OQMD"}, {"formula": "Sc3Rh5B2", "space_group": "P4/mbm", "share_of_atoms": 0.222, "formation_energy_eV_per_atom": -0.943, "structure_is_from": "the Materials Project"}, {"formula": "RhB", "space_group": "P6_3/mmc", "share_of_atoms": 0.178, "formation_energy_eV_per_atom": -0.435, "structure_is_from": "the Materials Project"}], "energy_above_that_mixture_meV_per_atom": -30}, "measured": ["Measured at an unlisted temperature: a = 4.078 Å (Journal of the Less-Common Metals 52, 157, 1977; COD 1511312). The relaxed volume is 1.0% larger.", "The measured hardness is 9.9 GPa, by microindentation, on an arc-melted sample (Shishido et al., 2006).", "Measured: volume 13.56 Å³/atom (diffraction)."], "structure": {"cell": {"a": 4.092}, "sites": [["Sc", "1a", 0, 0, 0], ["Rh", "3c", 0, 0.5, 0.5], ["B", "1b", 0.5, 0.5, 0.5]], "relaxed_in": "r²SCAN", "before_relaxation": {"source": "a measured one from the Crystallography Open Database", "space_group": "Pm-3m", "cell": {"a": 4.078}, "sites": [["Sc", "1a", 0, 0, 0], ["Rh", "3c", 0, 0.5, 0.5], ["B", "1b", 0.5, 0.5, 0.5]]}}, "notes_on_the_results": {"notes": ["The relaxed crystal is itself among the listed phases, one from the Materials Project, and the Materials Project or the COD lists a sample in its space group.", "No lower state came from starting with parallel or opposed spins."]}, "run_times": {"relaxation_and_ground_state": ["r²SCAN single point, 11 runs: from 2 s (5 atoms, 500 k-points, light settings) to 52 s (10 atoms, 216 k-points, spin-polarised, light settings) on 4 vCPUs, summing to 3.0 min.", "r²SCAN relaxation (5 atoms, 9×9×9 k-mesh, 4 steps): 9 s on 4 vCPUs (AMD EPYC).", "r²SCAN single point with band energies (5 atoms, 686 k-points, bands at 140 k-points): 7 s on 4 vCPUs (Intel Xeon).", "Together these used 13 vCPU-minutes."]}}